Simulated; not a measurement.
{"defect": "a vacancy of O", "place": "0.6 Å into the amorphous SiO₂ from interface 1, Si(111) under SiO₂", "stack": "SiO₂ on Si(111)", "series": ["the O vacancy in a stack of SiO₂ on Si(111), by its depth at interface 1, Si(111) under SiO₂"], "model": "The clean cell has 273 atoms and is 11.5 × 13.3 Å in the plane. It repeats 18 Å of Si and 12 Å of amorphous SiO₂, with no vacuum. In the plane the Si has r²SCAN's lattice constant (a = 5.444 Å). The film is one small, fully bonded network of about 2.3 g/cm³, which stands in for the glass. The channel's atoms with one, two and three bonds to O number 10, 1 and 0 at interface 1, and 10, 0 and 0 at interface 2. The cell is one of 48 networks that were annealed by switching bonds under a model of springs, with six H atoms on chosen sorts of site. The learned potential PET-MAD relaxed the lowest, and r²SCAN chose among eight for a low energy, a clean gap, a small field in the channel and a usual density. The cell was aged until 47 anneals and pushes with PET-MAD proposed nothing that r²SCAN put 0.01 eV lower. r²SCAN then relaxed its atoms and its period. A real interface has many local structures, and this is only one.", "method": "Plane-wave PAW DFT in our DFT code, with waves that fade out about a cutoff of 510 eV and end at 561, the one k-point (¼, ¼, ¼) and 0.01 eV of Gaussian smearing. The meta-GGA r²SCAN and the screened hybrid HSE06 each relaxed all the atoms, at a fixed lattice. The learned potential PET-MAD, which knows no charge, relaxed 48 starts near this site and proposed 12 forms. Rough neutral single points, and then the relaxed states' orbitals, suggested which charges could be stable with the Fermi level between about -1.6 and 2.7 eV on HSE06's scale below. No charge past ±4 was tried, nor past ±2 in a cell that differs from the clean one only by an O atom or an added H. r²SCAN relaxed the likeliest forms, and some that were built by rule, with the charge +2, +1 or 0. In each charge that it held, it also relaxed any new form among the lowest two that another learned potential found from those forms and 32 or more distortions. That search had two rounds, whose starts and forms are counted together, repeats included. The second had more and other distortions, and handed up to twice as many forms to r²SCAN. HSE06 relaxed the lowest of them and further starts, with the charge +2, +1 or 0. Each charge's lowest state was then solved again, in every functional, with a free spin and a search for lower electronic states. A charge counts only if it stays at the defect. Its periodic images are removed by this study's own solution of Komsa and Pasquarello's model, with a Gaussian charge and a fitted dipole between layers of calculated permittivity, lined up at the far atoms. As a check, HSE06 relaxed each state again in a cell of twice the area, without that search. A layer's band edges are calculated apart, in the same functional on a k-mesh, and lined up by the potential at its inner atoms. They are the bulk material's, and lack a thin layer's confinement, though a monolayer's are those of the lone sheet. A crystal's have r²SCAN's shift from spin–orbit coupling, which nothing else has, and a glass's lie in the tails of its bands. No energy has vibrations or temperature.", "known_errors": "Against 10 measured levels of dangling bonds at Si and SiC under SiO₂, HSE06 was 0.58 eV off on average (28% of the gap). That failed our check, as it did no better between like cases than predicting no change. On Si its +1/0 levels were on average 0.31 eV too low (28%), and its 0/−1 levels 0.13 eV too high (12%). On SiC those of a C adatom over a second-layer C, which may not be the measured centre, were 2.01 eV too high (62%). Against 46 measured levels of main-group defects in bulk crystals, placed in the middle of such stacks' channels, HSE06 gave a value for 43, and was 0.13 eV off on average (7% of the gap). That missed our marks, but beat predicting no change between like cases. Against 24 measured levels of transition metals placed likewise, HSE06 was 0.18 eV off on average (13% of the gap). That passed our check. Against 9 measured levels in insulators, which are less surely assigned, HSE06 gave a value for 7, and was 0.54 eV off on average (8% of the insulator's calculated gap), mostly too low. That missed our marks, but beat predicting no change between like cases. Against 36 measured valence offsets at insulators, HSE06 was 0.73 eV off on average (36% of their size), mostly too low. That missed our marks, but beat predicting no change between like cases. HSE06's isotropic hyperfine couplings were a median of 22% from 9 measured ones. That missed our marks, but beat predicting no change between like cases. This stack's HSE06 barrier for holes from Si into amorphous SiO₂, as a mean over its interfaces, is 0.90 eV (20%) under the median of 4 laboratories' measurements. This stack's HSE06 barrier for electrons from the valence edge of Si into amorphous SiO₂, as a mean over its interfaces, is 0.34 eV (8%) under the median of 2 laboratories' measurements. A 4×4 k-mesh moved r²SCAN's formation energies of seven defects by up to 0.03 eV (about 1%) in a stack on Si that is 12 Å wide, and a Si vacancy's by 0.18 eV (about 5%) in one of 11 Å. The search for forms had one round unless the method says two, and it can miss a lower one, above all in a glass. After one round, a harder search put some charge over 0.1 eV lower in r²SCAN in 18 of 70 random defects, by 0.55 eV on average (19% of those formation energies) and up to 1.3. After two, a third round did so in 8 of 50 others, by 0.47 eV on average (23% of those formation energies) and up to 1.0. A state with fewer than two unpaired electrons had our DFT code's light search for lower electronic states, and its standard one lowered none of 180 such states. In 139 defects, VASP's r²SCAN levels on the same structures differed by 0.02 eV on average (0.8% of the first layer's HSE06 gap).", "notes": ["The defect may have further levels in its own layer's wider gap, since a charge whose orbital lies in the bands of Si can't be kept on it here.", "At a level outside the gap of Si, one of the two charges would in time give its carrier to those bands. It stays at the defect here, since this thin cell's gap is wider or its own atoms hold it."], "conventions": "Edges, levels and orbitals count from each functional's own valence edge of Si, where that layer comes nearest to the defect. A formation energy has the Fermi level there, and exchanges atoms with O₂ molecules. Atoms keep their numbers in the clean stack. The near atoms' places count from the defect's centre, with z across the layers. Each is at its periodic image nearest that, so a bond may cross the cell's edge. An IAO charge is an atom's charge in our DFT code's intrinsic atomic orbitals. A distortion includes any shift of whole layers against each other, which so small a cell can exaggerate.", "the_site_in_the_clean_stack_in_HSE06": {"atoms": [{"atom": "O228", "bonds_angstrom": ["Si 1.637", "Si 1.671"], "bond_angles_degrees": [139.0], "iao_charge": -0.9}], "distances_between_its_neighbours_angstrom": [3.1]}, "band_edges_eV": {"HSE06": {"Si": {"valence": 0.0, "conduction": 1.13}, "amorphous SiO₂": {"valence": -3.51, "conduction": 3.96}}, "HISS": {"Si": {"valence": 0.0, "conduction": 1.41}, "amorphous SiO₂": {"valence": -4.0, "conduction": 4.54}}, "TASK": {"Si": {"valence": 0.0, "conduction": 1.0}, "amorphous SiO₂": {"valence": -3.27, "conduction": 5.22}}, "r²SCAN": {"Si": {"valence": 0.0, "conduction": 0.76}, "amorphous SiO₂": {"valence": -2.94, "conduction": 3.43}}, "G₀W₀ from HSE06, in the bulk crystal, on HSE06's scale, with no like correction to the defect's levels": {"known_error": "G₀W₀'s edges aren't shown to be better than the hybrids'. It has no vertex terms or vibrations, its gap of Si is 1.41 eV, or 26% over the 1.12 measured at room temperature, and a start from r²SCAN made seven crystals' gaps 6 to 15% narrower.", "Si": {"valence": -0.55, "conduction": 0.86}}}, "lowest held charges as the Fermi level rises through the gap of Si": {"HSE06": ["0"], "HISS": ["0"], "TASK": ["0"], "r²SCAN": ["0"]}, "charge_transition_levels": [{"charges": "+2/+1", "eV": {"HSE06": -0.25, "HISS": -0.19, "TASK": -0.48}, "against Si": {"under the valence edge": ["HSE06", "HISS", "TASK"]}, "in_HSE06": {"both_charges_can_be_the_lowest": false, "mass_weighted_distortion_angstrom_root_u": 2.5, "from the edges of Si, eV": {"over_valence": -0.25, "under_conduction": 1.37}, "from the edges of amorphous SiO₂, eV": {"over_valence": 3.26, "under_conduction": 4.21}, "at the fixed atoms of charge +2": {"vertical_level_eV": 0.01, "relaxation_energy_eV": 0.26}, "eV in a cell of twice the area": -0.31}}, {"charges": "+2/0", "eV": {"HSE06": -0.56, "HISS": -0.4, "TASK": -0.83}, "against Si": {"under the valence edge": ["HSE06", "HISS", "TASK"]}, "in_HSE06": {"both_charges_can_be_the_lowest": true, "mass_weighted_distortion_angstrom_root_u": 11.8, "note": "The two charges differ in their bonds, so the distortion and any relaxation energy include that rebonding, which may have a barrier.", "from the edges of Si, eV": {"over_valence": -0.56, "under_conduction": 1.69}, "from the edges of amorphous SiO₂, eV": {"over_valence": 2.94, "under_conduction": 4.53}, "eV in a cell of twice the area": -0.59}}, {"charges": "+1/0", "eV": {"HSE06": -0.88, "HISS": -0.6, "TASK": -1.17, "r²SCAN": -1.15}, "against Si": {"under the valence edge": ["HSE06", "HISS", "TASK", "r²SCAN"]}, "in_HSE06": {"both_charges_can_be_the_lowest": false, "mass_weighted_distortion_angstrom_root_u": 10.2, "note": "The two charges differ in their bonds, so the distortion and any relaxation energy include that rebonding, which may have a barrier.", "from the edges of Si, eV": {"over_valence": -0.88, "under_conduction": 2.01}, "from the edges of amorphous SiO₂, eV": {"over_valence": 2.63, "under_conduction": 4.84}, "at the fixed atoms of charge +1": {"vertical_level_eV": 0.81, "relaxation_energy_eV": 1.69}, "eV in a cell of twice the area": -0.88}}], "U = E(q+1) + E(q−1) − 2E(q), in eV, by q": {"+1": {"HSE06": -0.63, "HISS": -0.4, "TASK": -0.69}}, "charge_states": [{"charge": "+2", "formation_energy_eV": {"HSE06": 6.13, "HISS": 6.2}, "in_HSE06": {"net_spin_moment_mu_B": 0, "atoms": [{"atom": "Si186", "bonds_angstrom": {"O273": 1.553, "O239": 1.561, "O208": 1.565}, "bond_angles_degrees": [115.0, 119.9, 125.1], "iao_charge": 1.88, "iao_charge_in_the_clean_stack": 1.81}, {"atom": "Si139", "bonds_angstrom": {"Si129": 2.299, "Si131": 2.308, "Si128": 2.31}, "bond_angles_degrees": [117.1, 118.5, 119.0], "iao_charge": 0.22, "iao_charge_in_the_clean_stack": 0.58}], "distances_across_the_defect_angstrom": {"Si186–Si139": 4.32}, "largest_move_of_a_host_atom_angstrom": {"within 5 Å": 0.72, "beyond": 0.44}, "localised_orbitals": [{"eV": -0.03, "spin": "both", "filling": 0.0, "share_on_the_near_atoms": 0.56, "largest_shares": {"Si139": 0.41}}], "included_correction_for_periodic_images_eV": 0.35, "near_atoms_angstrom": {"O208": [0.81, -1.31, 1.4], "Si139": [0.81, 0.46, -2.1], "Si186": [-0.65, -1.86, 1.25], "O235": [-2.51, 0.8, 0.19], "O273": [-1.01, -2.77, 0.04], "Si131": [0.79, -1.82, -2.41], "Si128": [-1.17, 1.59, -2.48], "Si178": [2.46, -1.62, 1.43], "O239": [-1.82, -1.58, 2.24], "Si143": [-2.95, 0.51, -1.41], "Si156": [-2.31, 2.17, 1.11], "O257": [-1.34, 1.96, 2.4], "Si137": [-1.17, -2.88, -1.66], "O264": [-1.65, 3.31, 0.14], "O217": [2.7, -2.6, 0.16], "O246": [1.08, 2.79, 2.31], "Si129": [2.8, 1.59, -2.32]}}, "change of HSE06's formation energy in a cell of twice the area, eV": 0.06}, {"charge": "+1", "formation_energy_eV": {"HSE06": 5.88, "HISS": 6.01, "r²SCAN": 6.28}, "in_HSE06": {"net_spin_moment_mu_B": 1, "atoms": [{"atom": "Si186", "bonds_angstrom": {"O273": 1.552, "O208": 1.562, "O239": 1.567}, "bond_angles_degrees": [114.3, 121.9, 123.3], "iao_charge": 1.87, "iao_charge_in_the_clean_stack": 1.81}, {"atom": "Si139", "bonds_angstrom": {"Si128": 2.323, "Si131": 2.328, "Si129": 2.333}, "bond_angles_degrees": [111.2, 111.9, 112.1], "iao_charge": -0.06, "iao_charge_in_the_clean_stack": 0.58}], "distances_across_the_defect_angstrom": {"Si186–Si139": 3.93}, "largest_move_of_a_host_atom_angstrom": {"within 5 Å": 0.64, "beyond": 0.38}, "hirshfeld_spins": {"Si139": 0.54}, "hyperfine_couplings_MHz": [{"atom": "Si139", "isotope": "Si-29", "isotropic": -208.0, "principal_values": [-340.5, -142.1, -141.4]}, {"atom": "Si119", "isotope": "Si-29", "isotropic": -24.0, "principal_values": [-35.3, -18.9, -17.9]}, {"atom": "Si116", "isotope": "Si-29", "isotropic": -20.2, "principal_values": [-31.0, -15.1, -14.4]}, {"atom": "Si129", "isotope": "Si-29", "isotropic": 7.1, "principal_values": [3.2, 8.1, 10.0]}], "localised_orbitals": [{"eV": 0.79, "spin": "down", "filling": 0.0, "share_on_the_near_atoms": 0.63, "largest_shares": {"Si139": 0.39}}], "included_correction_for_periodic_images_eV": 0.12, "near_atoms_angstrom": {"Si139": [0.75, 0.45, -1.72], "O208": [0.84, -1.32, 1.46], "Si186": [-0.63, -1.8, 1.21], "O235": [-2.55, 0.82, 0.2], "O273": [-0.99, -2.75, 0.04], "Si131": [0.78, -1.77, -2.42], "Si128": [-1.15, 1.56, -2.46], "O239": [-1.81, -1.52, 2.2], "Si178": [2.49, -1.63, 1.43], "Si143": [-2.96, 0.53, -1.42], "Si156": [-2.32, 2.18, 1.11], "O257": [-1.35, 1.96, 2.4], "Si137": [-1.15, -2.87, -1.67], "O264": [-1.66, 3.33, 0.15], "O217": [2.71, -2.6, 0.16], "O246": [1.08, 2.78, 2.31], "Si129": [2.71, 1.55, -2.32]}}, "change of HSE06's formation energy in a cell of twice the area, eV": 0.0, "higher_forms_without_the_electronic_search": {"r²SCAN": [{"eV_higher": 0.17, "net_spin_moment_mu_B": 1}]}}, {"charge": "0", "formation_energy_eV": {"HSE06": 5.0, "HISS": 5.41, "r²SCAN": 5.13}, "in_HSE06": {"net_spin_moment_mu_B": 0, "atoms": [{"atom": "Si186", "bonds_angstrom": {"O208": 1.612, "O273": 1.64, "O239": 1.645, "Si139": 2.573}, "bond_angles_degrees": [99.9, 101.2, 101.4, 107.3, 113.0, 133.8], "iao_charge": 1.47, "iao_charge_in_the_clean_stack": 1.81}, {"atom": "Si139", "bonds_angstrom": {"Si131": 2.344, "Si128": 2.349, "Si129": 2.476, "Si186": 2.573}, "bond_angles_degrees": [87.8, 98.9, 100.8, 110.5, 115.6, 137.9], "iao_charge": -0.1, "iao_charge_in_the_clean_stack": 0.58}], "distances_across_the_defect_angstrom": {"Si186–Si139": 2.57}, "new_bonds_angstrom": {"Si139–Si186": 2.57}, "largest_move_of_a_host_atom_angstrom": {"within 5 Å": 0.43, "beyond": 0.27}, "included_correction_for_periodic_images_eV": 0.0, "near_atoms_angstrom": {"Si186": [-0.32, -1.1, 0.72], "Si139": [0.45, 0.24, -1.34], "O208": [1.08, -1.2, 1.52], "O239": [-1.51, -0.9, 1.83], "O273": [-0.76, -2.52, 0.03], "O235": [-2.77, 1.0, 0.2], "Si128": [-1.22, 1.52, -2.4], "Si131": [0.75, -1.8, -2.45], "Si178": [2.64, -1.61, 1.46], "Si137": [-1.13, -2.84, -1.57], "O257": [-1.35, 2.04, 2.41], "Si143": [-3.1, 0.58, -1.4], "Si156": [-2.35, 2.28, 1.14], "Si129": [2.49, 1.41, -2.11], "O264": [-1.65, 3.4, 0.17], "O217": [2.83, -2.56, 0.15], "O246": [1.09, 2.79, 2.36]}}, "change of HSE06's formation energy in a cell of twice the area, eV": 0.0}], "to_add_to_HSE06's_formation_energies_eV": {"with O from amorphous SiO₂ that is in equilibrium with the element Si": -4.29}, "charges_tried_and_not_held": {"r²SCAN": {"+2": "a hole lay in the stack's own filled states, wholly or in part"}}, "agreement_of_the_functionals": {"formation_energies_of_one_sign": "3 of 3"}, "run_times": ["r²SCAN relaxation in our DFT code, 17 runs (272 to 273 atoms): 68 to 504 s each on 16 vCPUs (AMD EPYC, Intel Xeon, Intel Xeon 6975P-C).", "search of the defect's forms with the learned potential PET-MAD, 2 runs (272 atoms): 320 to 567 s each on 16 vCPUs (AMD EPYC).", "r²SCAN single point with a search for lower states in our DFT code, 7 runs (272 to 273 atoms): 159 to 1,773 s each on 16 vCPUs (AMD EPYC, Intel Xeon, Intel Xeon 6975P-C).", "r²SCAN rough single points on the proposed forms in our DFT code, 2 runs (272 atoms): 65 to 138 s each on 16 vCPUs (Intel Xeon).", "relaxations with a learned potential, and not DFT, 6 runs (272 atoms): 5 to 13 s each on one shared H100.", "HSE06 relaxation in our DFT code, 4 runs (272 to 273 atoms): 340 to 1,589 s each on 16 vCPUs (AMD EPYC, Intel Xeon).", "HSE06 single point with a search for lower states in our DFT code (273 atoms): 35 s on one H200.", "HSE06 single point with a search for lower states in our DFT code, 5 runs (272 atoms): 642 to 1,545 s each on 32 vCPUs (AMD EPYC, Intel Xeon).", "HISS single point with a search for lower states in our DFT code, 3 runs (272 atoms): 678 to 1,990 s each on 32 vCPUs (AMD EPYC, Intel Xeon).", "HISS single point with a search for lower states in our DFT code (273 atoms): 85 s on one H200.", "TASK single point with a search for lower states in our DFT code, 4 runs (272 to 273 atoms): 125 to 1,512 s each on 16 vCPUs (AMD EPYC, Intel Xeon).", "HSE06 relaxation in our DFT code (546 atoms): 43 s on one H200.", "HSE06 relaxation in our DFT code, 3 runs (545 atoms): 40 to 97 s each on one H100."]}